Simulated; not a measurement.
{"formula": "LiMg4Os2H13", "space_group": "P6_3/mmc", "property": "band gap", "method": {"name": "HSE06, without phonons or spin–orbit coupling, but for the values that name the coupling", "program": "dft"}, "notes": ["If this gap lies between the filled and the empty d levels of Os, excitations within that shell can absorb light far below it.", "The change that spin–orbit coupling makes to the gap is from HSE06 made self-consistent with it."], "values": {"band_gap_eV": 4.59, "gap_type": "direct", "valence_top_at": "M", "conduction_bottom_at": "M", "least_direct_gap_eV": 4.59, "band_gap_with_spin_orbit_eV": 4.44, "least_direct_gap_with_spin_orbit_eV": 4.44}, "structure": {"cell": {"a": 4.696, "c": 18.359}, "sites": [["Li", "2c", "1/3", "2/3", 0.25], ["Mg", "4e", 0, 0, 0.1493], ["Mg", "4f", "1/3", "2/3", 0.5525], ["Os", "4f", "1/3", "2/3", 0.1046], ["H", "2b", 0, 0, 0.25], ["H", "12k", 0.1648, 0.3296, 0.0514], ["H", "12k", 0.4992, 0.9984, 0.1604]], "relaxed_in": "r²SCAN", "starting_structure": "a calculated one from the Materials Project"}, "ground_state": {"method": "r²SCAN", "program": "dft", "energy_above_hull_meV_per_atom": 0, "band_gap_eV": 3.74, "band_gap_with_spin_orbit_eV": 3.61, "magnetic_order": "none"}, "notes_on_the_results": {"on_the_method": {"known_error": "In our tests on 13 compounds of Ru, Rh or Os without moments, to which it gave under 2.3 eV, HSE06's gap was always wider than the measured one, by 0.35 eV on average."}}, "run_times": {"this_property": ["HSE06 single point with band energies (40 atoms, 16 k-points, bands at 3 k-points): 24 s on 16 vCPUs (AMD EPYC).", "HSE06 single point (40 atoms, 16 k-points): 13 s on 16 vCPUs (AMD EPYC).", "HSE06+SOC single point (40 atoms, 16 k-points): 99 s on 16 vCPUs (AMD EPYC).", "Together these used 36 vCPU-minutes."]}}